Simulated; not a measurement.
{"formula": "MoMn8Ru3", "space_group": "P3m1", "property": "magnetic moments under pressure", "method": {"name": "r²SCAN, from cells of slightly less and more volume with the shape and atoms relaxed, at 0 K", "program": "dft", "known_error": "In our tests of r²SCAN on three strongly magnetic metals, the net moment's fall with pressure was within 12% of the measured one in two of them, but three times too small in YFe₂, and in 29 crystals whose d ln m/d ln V was 1 or more, another meta-GGA found no magnetic order in half, and typically differed by a factor of two in the rest."}, "notes": ["r²SCAN can give V, Cr or Mn moments that are too large, or that the real metal lacks, and may then make it far too soft. In one test, on ten metals in which a third or more of the atoms were of those elements and had at least 1 μB, three bulk moduli were 24 to 43% below the measured ones, and the rest within 18%.", "The remaining notes are on the crystal's structure and ground state.", "A non-collinear magnetic order, of which none was calculated, may be lower.", "r²SCAN can give a metal moments that are too large, or that the real one lacks, and can choose the wrong order."], "caution": "The crystal's structure or ground state is in some doubt; see the notes after the results.", "values": {"log_moment_slope_with_log_volume": 1.96, "hydrostatic_bulk_modulus_GPa": 135}, "structure": {"cell": {"a": 4.793, "c": 7.778}, "sites": [["Mo", "1a", 0, 0, 0], ["Mn", "1b", "1/3", "2/3", 0.0697], ["Mn", "1b", "1/3", "2/3", 0.57], ["Mn", "3d", 0.1599, 0.8401, 0.3208], ["Mn", "3d", 0.5072, 0.4928, 0.8171], ["Ru", "1a", 0, 0, 0.6422], ["Ru", "1c", "2/3", "1/3", 0.1371], ["Ru", "1c", "2/3", "1/3", 0.4988]], "relaxed_in": "r²SCAN", "starting_structure": "a calculated one from the Alexandria database"}, "ground_state": {"method": "r²SCAN", "program": "dft", "energy_above_hull_meV_per_atom": 217, "magnetic_order": "antiferromagnetic"}, "notes_on_the_results": {"notes": ["With 2% less and more volume (steps of 0.02 in ln V), and the shape and atoms relaxed, in the same magnetic order, the pressure changes by +2.87 and −2.54 GPa, which is a bulk modulus of 135 GPa. Each 1% of volume changes a by 0.34% and c by 0.31%.", "The integral of the spin density's size, which is 2.09 μB per atom, changes by −3.96% when squeezed and by +3.87% when stretched, so d ln m/d ln V is 1.96.", "The remaining notes are on the crystal's structure and ground state.", "In its magnetic order, a distortion strains the crystal by up to 0.8% and shifts atoms by up to 0.07 Å, which is averaged out in the structure that is given."]}, "run_times": {"this_property": ["r²SCAN relaxation in a fixed cell, 9 runs (24 atoms, 288 k-points, spin-polarised): from 5.9 min (4 steps) to 11 min (6 steps) on 16 vCPUs, summing to 71 min."]}}